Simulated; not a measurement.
{"formula": "TiSnO4", "space_group": "I4_1md", "property": "band gap", "method": {"name": "HSE06, without phonons or spin–orbit coupling, but for the values that name the coupling", "program": "dft", "known_error": "In our tests on 25 oxides of early transition metals to which it gave 2 to 4 eV, HSE06 missed the measured gap, mostly an edge of absorption, by 0.4 eV on average, and was usually too wide."}, "notes": ["The change that spin–orbit coupling makes to the gap is from HSE06 made self-consistent with it."], "values": {"band_gap_eV": 3.44, "gap_type": "direct", "valence_top_at": "Γ", "conduction_bottom_at": "Γ", "least_direct_gap_eV": 3.44, "band_gap_with_spin_orbit_eV": 3.44, "least_direct_gap_with_spin_orbit_eV": 3.44}, "structure": {"cell": {"a": 6.618, "c": 6.177}, "sites": [["Ti", "4a", 0, 0, 0], ["Sn", "4a", 0, 0, 0.4978], ["O", "8b", 0, 0.1932, 0.7589], ["O", "8b", 0, 0.1965, 0.2363]], "relaxed_in": "r²SCAN", "starting_structure": "a calculated one from the Alexandria database"}, "ground_state": {"method": "r²SCAN", "program": "dft", "energy_above_hull_meV_per_atom": 49, "band_gap_eV": 2.2, "band_gap_with_spin_orbit_eV": 2.2, "magnetic_order": "none"}, "notes_on_the_results": {"notes": ["The remaining notes are on the crystal's structure and ground state.", "Another structure of this formula, one from the Materials Project in space group Cmmm, lies 24 meV per atom below the crystal."]}, "run_times": {"this_property": ["HSE06 single point, 2 runs (12 atoms): 6 s (3×3×3 k-mesh) and 13 s (4×4×4 k-mesh) on 16 vCPUs (AMD EPYC).", "HSE06+SOC single point (12 atoms, 3×3×3 k-mesh): 27 s on 16 vCPUs (AMD EPYC).", "Together these used 12 vCPU-minutes."]}}